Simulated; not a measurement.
{"formula": "ScZrFeNi", "space_group": "F-43m", "property": "relaxed structure and formation energy", "method": {"name": "r²SCAN", "program": "dft", "known_error": "On magnetic metals in our tests, it missed measured formation enthalpies by 0.08 eV per atom and volumes by 2% on average. Its competing phases and elements may have used any of our builds. Put on one zero, their energies agreed within 0.13 meV per atom in nine of ten, but about one magnetic run in fifty ended in another state."}, "notes": ["A learned potential took the relaxation's first steps, and DFT finished it. No distortion of lower symmetry was looked for, except any that an order of spins or orbitals brings, so the crystal may be unstable against one.", "The hull is built from a list of measured and predicted phases of these elements, in the same method. Most of those were relaxed by a learned potential and then loosely by DFT, which in a few left the potential's cell as it was.", "In our tests the cohesive energies of 22 transition metals missed by 0.4 eV per atom on average, and a compound carries its elements' errors in proportion.", "The states at the Fermi level are averaged over about 0.1 eV.", "Our list of phases has no other structure of this formula, so none was compared.", "r²SCAN puts the magnetic metals Cr, Fe and Co too low in energy beside many of their compounds, so one that has been made can seem unstable, most of all where that element is among its competing phases. In our tests, the formation energies of CoSb, Co₂P, Zr₂Co, HfCo₂, FeGe, FeSi and Cr₃Si lay about 0.1 to 0.2 eV per atom above measured ones, but those of Pt's alloys with Cr or Fe (CrPt₃, FePt, FePt₃ and Fe₃Pt) lay about as far below.", "r²SCAN can give a metal moments that are too large, or that the real one lacks, and can choose the wrong order."], "structure": {"cell": {"a": 6.353}, "sites": [["Sc", "4a", 0, 0, 0], ["Zr", "4b", 0.5, 0.5, 0.5], ["Fe", "4c", 0.25, 0.25, 0.25], ["Ni", "4d", 0.75, 0.75, 0.75]], "relaxed_in": "r²SCAN", "before_relaxation": {"source": "a calculated one from the Alexandria database", "space_group": "F-43m", "cell": {"a": 6.334}, "sites": [["Sc", "4a", 0, 0, 0], ["Zr", "4b", 0.5, 0.5, 0.5], ["Fe", "4c", 0.25, 0.25, 0.25], ["Ni", "4d", 0.75, 0.75, 0.75]]}}, "values": {"formation_energy_eV_per_atom": -0.2, "energy_above_hull_meV_per_atom": 128, "cohesive_energy_eV_per_atom": 4.96, "band_gap_eV": 0.0, "states_at_fermi_level_per_eV_per_atom": 0.47, "unenhanced_sommerfeld_coefficient_mJ_per_K2_per_mol_of_atoms": 1.1, "density_g_per_cm3": 6.5, "volume_Å3_per_atom": 16.02, "magnetic_order": "ferromagnetic", "kind_of_order_is_decided_in_this_method": true, "net_moment_μB_per_formula_unit": 1.13, "dimensions_of_bonding": 3, "is_polar": false, "nearest_neighbours_Å": {"Sc–Fe": 2.75, "Sc–Ni": 2.75, "Zr–Fe": 2.75}, "neighbours": {"Sc": "4 Fe at 2.75 Å, 4 Ni at 2.75 Å and 6 Zr at 3.18 Å", "Zr": "4 Fe at 2.75 Å, 4 Ni at 2.75 Å and 6 Sc at 3.18 Å", "Fe": "4 Zr at 2.75 Å, 4 Sc at 2.75 Å and 6 Ni at 3.18 Å", "Ni": "4 Sc at 2.75 Å, 4 Zr at 2.75 Å and 6 Fe at 3.18 Å"}, "lowest_mixture_of_other_formulas": [{"formula": "ScZrFe4", "space_group": "F-43m", "share_of_atoms": 0.375, "formation_energy_eV_per_atom": -0.211, "structure_is_from": "the Materials Project"}, {"formula": "ScZrNi", "space_group": "Pnma", "share_of_atoms": 0.375, "formation_energy_eV_per_atom": -0.357, "structure_is_by_analogy": true}, {"formula": "ScNi", "space_group": "Pm-3m", "share_of_atoms": 0.125, "formation_energy_eV_per_atom": -0.466, "structure_is_from": "the Materials Project"}, {"formula": "ZrNi", "space_group": "Cmcm", "share_of_atoms": 0.125, "formation_energy_eV_per_atom": -0.456, "structure_is_from": "the Materials Project"}], "energy_above_that_mixture_meV_per_atom": 128}, "notes_on_the_results": {"notes": ["The formation energy is relative to hcp Sc (ferromagnetic in r²SCAN, unlike the real metal; the moments lower that metal by about 40 meV per Sc atom), ω-Zr (lower in r²SCAN than its usual form), ferromagnetic bcc Fe and ferromagnetic fcc Ni."]}, "run_times": {"relaxation_and_ground_state": ["The learned potential PET-OMat, first guess at the structure, which DFT may not use (4 atoms): 8 s on 4 vCPUs (AMD EPYC).", "r²SCAN single point, 13 runs: from 4 s (4 atoms, 8×8×8 k-mesh, light settings) to 46 s (16 atoms, 128 k-points, spin-polarised, light settings) on 4 vCPUs (Intel Xeon), summing to 4.0 min.", "r²SCAN single point, 2 runs (8 atoms, 1,728 k-points, spin-polarised): 39 to 68 s each on 16 vCPUs (Intel Xeon).", "r²SCAN relaxation (4 atoms, 9×9×9 k-mesh, spin-polarised, 4 steps): 18 s on 4 vCPUs (Intel Xeon).", "r²SCAN relaxation, 3 runs (spin-polarised, 4 steps): from 14 s (4 atoms, 15×15×15 k-mesh) to 56 s (8 atoms, 1,728 k-points) on 16 vCPUs (Intel Xeon), summing to 85 s.", "r²SCAN single point, 2 runs (4 atoms, spin-polarised, light settings): 11 s (432 k-points) and 29 s (8×8×8 k-mesh) on 4 vCPUs (Intel Xeon).", "r²SCAN single point with band energies (4 atoms, 3,456 k-points, bands at 132 k-points, spin-polarised): 24 s on 4 vCPUs (AMD EPYC).", "Together these used 73 vCPU-minutes."]}}